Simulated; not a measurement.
{"formula": "Fe5Nb(PO4)6", "space_group": "P1", "property": "Bader charges", "method": {"name": "r²SCAN+U (U = 2.5 eV on Fe), with Bader's analysis of the density", "program": "our DFT code", "known_error": "In our tests on over 100 crystals, our DFT code's and VASP's mean charges of an element differed by 0.01 e in the median, and by about 0.3 e at most, in perchlorates, where our DFT code's match a calculation with all the electrons."}, "notes": ["Sites are numbered by element in the order of the structure's list, and are given only where an element's atoms differ by 0.05 e or more.", "A Bader charge is not an oxidation state: in a salt it's usually smaller, and in an alloy it also counts how the atoms share the space.", "Our own script averages the atoms' charges, and gives any maximum of the density on a bond between two like atoms of a non-metal or metalloid to those atoms.", "The remaining notes are on the crystal's structure and ground state.", "In our tests on oxides, the gap in r²SCAN with a U missed measured ones by 0.5 eV on average, and was about as often too wide as too narrow.", "r²SCAN+U can choose the wrong magnetic order, or give one to a crystal that really has none.", "With a U, an order of the d orbitals can distort a crystal far more than it really does."], "caution": "The crystal's structure or ground state is in some doubt; see the notes after the results.", "values": {"mean_charges_e": {"Fe": 1.88, "Nb": 2.98, "P": 3.9, "O": -1.49}, "charges_of_unlike_sites_e": {"Fe1": 1.58, "Fe2": 2.07, "Fe3": 2.07, "Fe4": 1.59, "Fe5": 2.08, "O1": -1.52, "O2": -1.46, "O3": -1.5, "O4": -1.5, "O5": -1.52, "O6": -1.52, "O7": -1.5, "O8": -1.5, "O9": -1.51, "O10": -1.52, "O11": -1.51, "O12": -1.5, "O13": -1.52, "O14": -1.52, "O15": -1.39, "O16": -1.51, "O17": -1.48, "O18": -1.52, "O19": -1.39, "O20": -1.51, "O21": -1.51, "O22": -1.47, "O23": -1.39, "O24": -1.5}, "mean_basin_volumes_Å3": {"Fe": 8.9, "Nb": 8.9, "P": 2.8, "O": 15.3}}, "structure": {"cell": {"a": 8.463, "b": 8.536, "c": 8.539, "alpha": 60.67, "beta": 60.96, "gamma": 60.94}, "sites": [["Fe", "1a", 0, 0, 0], ["Fe", "1a", 0.1414, 0.1419, 0.1418], ["Fe", "1a", 0.3551, 0.3516, 0.3511], ["Fe", "1a", 0.4979, 0.4959, 0.4967], ["Fe", "1a", 0.6391, 0.6389, 0.6398], ["Nb", "1a", 0.8545, 0.8522, 0.8521], ["P", "1a", 0.0431, 0.4467, 0.7428], ["P", "1a", 0.2519, 0.9527, 0.5348], ["P", "1a", 0.4457, 0.7422, 0.0402], ["P", "1a", 0.5379, 0.249, 0.9537], ["P", "1a", 0.7439, 0.0409, 0.4454], ["P", "1a", 0.9533, 0.5343, 0.2507], ["O", "1a", 0.0561, 0.257, 0.9063], ["O", "1a", 0.0896, 0.9288, 0.7359], ["O", "1a", 0.1114, 0.5039, 0.3084], ["O", "1a", 0.1753, 0.9961, 0.3858], ["O", "1a", 0.2381, 0.4442, 0.5875], ["O", "1a", 0.2531, 0.9036, 0.0558], ["O", "1a", 0.3082, 0.1112, 0.5038], ["O", "1a", 0.3888, 0.1712, 0.9977], ["O", "1a", 0.4081, 0.7573, 0.552], ["O", "1a", 0.4454, 0.5849, 0.2326], ["O", "1a", 0.4911, 0.6783, 0.883], ["O", "1a", 0.5071, 0.3048, 0.1116], ["O", "1a", 0.5511, 0.4072, 0.7597], ["O", "1a", 0.5874, 0.234, 0.4423], ["O", "1a", 0.6104, 0.8151, 0.9859], ["O", "1a", 0.6799, 0.8828, 0.4907], ["O", "1a", 0.7409, 0.0875, 0.9304], ["O", "1a", 0.7567, 0.5489, 0.4069], ["O", "1a", 0.8148, 0.987, 0.6108], ["O", "1a", 0.8861, 0.4923, 0.6759], ["O", "1a", 0.9058, 0.0583, 0.2546], ["O", "1a", 0.9307, 0.7348, 0.0878], ["O", "1a", 0.9882, 0.6116, 0.8134], ["O", "1a", 0.998, 0.3855, 0.1747]], "relaxed_in": "r²SCAN+U (U = 2.5 eV on Fe)", "starting_structure": "a calculated one from the Materials Project"}, "ground_state": {"method": "r²SCAN+U", "program": "our DFT code", "energy_above_hull_meV_per_atom": 26, "magnetic_order": "ferrimagnetic", "kind_of_order_is_decided_in_this_method": false}, "notes_on_the_results": {"notes": ["The remaining notes are on the crystal's structure and ground state.", "The crystal's structure is within 0.1 Å of space group R3.", "The crystal's relaxation began in space group R3 with 36 atoms in the primitive cell, and didn't keep that symmetry.", "The magnetic order is undecided, since the lowest states are too close to rank with confidence.", "The gap depends on the order: in r²SCAN+U and on the same k-points, another state, with opposed spins and no net moment, has a gap that is 0.05 eV wider."]}, "run_times": {"this_property": ["Our DFT code, r²SCAN+U single point with Bader charges (36 atoms, 144 k-points, spin-polarised): 7.0 min on 16 vCPUs (AMD EPYC)."]}}